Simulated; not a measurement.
{"fragment": "Si2Cl6", "formula": "Si2Cl6", "covered_by": "N(CH3)2*, 4 in the cell, or 3.0 a nm²", "face": "Mo₃Si(110)", "about": "Part of a network of reactions for the thermal atomic layer deposition of Mo3Si on itself. The slab was cut from the crystal at rev-vdW-DF2's lattice (a = 4.891 Å), and is 6.7 Å thick, with its lowest 44% of atoms held and Si outermost. In rev-vdW-DF2 it had the lowest surface energy of 15 endings of 5 low-index faces that aren't polar, each in its smallest cell, at chemical potentials midway between those of the film's equilibria with its two neighbouring solids. In rev-vdW-DF2's tests of this slab with Cl, CO and an adatom, a finer k-mesh than the energies' moved an energy of adsorption by up to 0.008 eV (0.5%), a wider cell (where the site was the same) by 0.005 eV (0.3%), and more held layers by 0.05 eV (3.1%), where the percentages are of those energies' mean size.", "method": "Plane-wave PAW DFT in our DFT code. rev-vdW-DF2 made the structures and vibrations, from starts that learned potentials proposed, and r²SCAN+rVV10, optB88-vdW and RPBE are single points on those structures. optB88-vdW is close kin to rev-vdW-DF2, so their agreement shows little. RPBE has no dispersion, so it binds large fragments too weakly, to the slab and to each other. A star marks what is adsorbed. Energies are electronic, with no zero-point energy unless they say so. PET-MAD ran with D3 dispersion. The slab is Mo48Si24, with its lowest 32 atoms held, in a cell of 1.35 nm² by 27.5 Å, with a dipole correction. Its k-mesh is 2×2 shifted for structures and 3×3 shifted for energies, which are extrapolated from a Gaussian smearing of 0.2 eV. Each energy had a search for lower electronic states. rev-vdW-DF2's also tested for a magnet, and the other methods have spin only where it found one. In a bond or a structure the slab's atoms are marked (s) and the layer's (l), and z is from the slab's highest atom under the layer alone. Atoms count as bonded within 1.22 times the sum of their covalent radii plus 0.1 Å, and hollows of different stacking aren't told apart. Wavenumbers are with the slab held still, so by the reduced mass the stretch of a bond to one of its atoms is too low, by up to about half where that atom is much the lighter. The layer is held still too, so the stretch of a heavy atom's bond to one of its light atoms can be several times too low. The layer's copies are spectators, and whatever the equation names is added to them. Every structure has that same count, which stay whole on the slab but are arranged anew, and its energy is taken against the layer alone, as its own search arranged it, which needn't be the lowest way. What is added can squeeze the spectators into the rest of a small cell, which can cost more than on a wide face at this coverage. Only a metal atom that is added, bare or in a complex, may bond to spectators, and not if one of its ligands is their like. Any other bond to one counts as another species, and so as another step. Whether such a layer would form, or last at a process's temperature, isn't tested here.", "the_layer_alone_in_rev-vdW-DF2": {"copies_by_their_bonds": {"N to 1 Mo and 1 Si": 4}}, "known_errors": ["Against 9 binding energies of H, O and small molecules on Ru, Rh and Ir, derived from measurements, the mean absolute error was 0.33 eV (29% of the mean size) in rev-vdW-DF2, 0.49 (43%) in r²SCAN+rVV10, 0.33 (29%) in optB88-vdW and 0.29 (25%) in RPBE. In rev-vdW-DF2, all of them were too strong. RPBE's error is mostly that of NH₃ and two alkanes, which it binds too weakly or not at all. In rev-vdW-DF2, 7 differences between them of over 0.2 eV (0.61 on average) were 25% off, and 100% had the right sign. So rev-vdW-DF2 missed our pass mark (0.2 eV and 25%, with differences under 50% off and 85% right in sign). Trends between faces are barely tested. No measured case had a halogen, a precursor or a large ligand, or was on Mo or a compound.", "That check is of clean faces. Among spectators only two values were checked, water's binding among O on Ru and CO's barrier to burning among O on Rh (with 0.44 of a layer, against the measured 0.5), and the mean absolute error was 0.18 eV (20% of the mean size) in rev-vdW-DF2, 0.33 (37%) in r²SCAN+rVV10, 0.18 (21%) in optB88-vdW and 0.27 (30%) in RPBE. These are too few for a pass.", "A lower arrangement may exist. A fragment that is no step's reactant has seldom had such a start.", "Of 161 random states and tops on covered faces, a search twice as long from another seed found one lower by over 0.1 eV for 29 (18%), by 1.12 eV at most, and only a higher one for 25. It found one for 1 of the 2 that had none.", "In 14 random cases with no spin in the narrower cells, VASP's r²SCAN+rVV10 gave the saddles' heights over their two ends within 0.008 eV of this program's on average (1.0% of their mean size), and 0.04 eV at worst."], "search": "The learned potential PET-MAD relaxed 56 starts, and then 32 changes to the lowest. The starts brought the free molecule down onto the layer or into a hole in it, or took its poses from the clean face, so a lower form may lie behind a barrier. Another learned potential relaxed the lowest again. DFT relaxed 5 of the proposed structures.", "reaction": "Si2Cl6(g) → Si2Cl6*", "its_energy_eV": {"covered": {"rev-vdW-DF2": -0.45, "r²SCAN+rVV10": -0.49, "optB88-vdW": -0.65, "RPBE": 0.3, "range": "0.95 eV, 201% of their mean size (0.20 eV without RPBE)", "signs": "differ, but only by RPBE's"}, "clean": {"rev-vdW-DF2": -0.66, "r²SCAN+rVV10": -0.71, "optB88-vdW": -0.74, "RPBE": 0.93}}, "rise_from_the_clean_face_eV": {"rev-vdW-DF2": 0.2, "r²SCAN+rVV10": 0.21, "optB88-vdW": 0.09, "RPBE": -0.64, "range": "0.85 eV, 298% of their mean size (0.12 eV without RPBE)", "signs": "differ, but only by RPBE's"}, "entrance": "PET-MAD pressed the molecule through the layer onto the slab and lifted it off in several ways, and DFT relaxed only the highest point of the lowest one or two, with the height of its centre held and springs that keep its bonds from stretching far, which can raise it. A point whose layer then moved by over 0.8 Å is passed over, so the easiest way in may be lower. It lay 5.3 Å from the slab, and at 0.27 eV against the free molecule in rev-vdW-DF2. It was still 1.6 Å above the layer there, so that energy probably comes from bending the molecule or rearranging the layer, which weren't told apart. It may be a real cost of getting ready to bind, or may be the search's. The layer moved by up to 0.7 Å in that relaxation, so a point further in may lie higher.", "in_rev-vdW-DF2": {"bonded": "it lies clear of the slab", "bonded_on_the_clean_face": "Cl to 1 Mo (×3)", "bonds_to_the_slab_Å": "none, and the nearest contact is 4.31 Å", "own_bonds_Å": {"Cl1–Si2": 2.05, "Si2–Cl3": 2.05, "Si2–Cl4": 2.05, "Si2–Si5": 2.35, "Si5–Cl6": 2.05, "Si5–Cl7": 2.05, "Si5–Cl8": 2.05}, "bader_charge_e": -0.01, "bader_charges_e": {"Cl1": -0.72, "Si2": 2.15, "Cl3": -0.72, "Cl4": -0.72, "Si5": 2.15, "Cl6": -0.72, "Cl7": -0.72, "Cl8": -0.72}, "work_function_eV": {"the_layer_alone": 3.42, "with_it": 3.47}, "wavenumbers_cm-1": "7 18 19 28 34 41 43 61 64 117 118 123 166 166 198 198 227 329 433 563 564 573 580 592", "to_the_nearest_spectators_Å": ["Cl4–H(l) 2.93", "Cl6–H(l) 2.94", "Cl6–H(l) 3.21"], "structure_Å": "Cl1 0.00 0.00 5.96; Si2 1.35 1.54 5.85; Cl3 2.51 1.55 7.55; Cl4 2.56 1.27 4.22; Si5 0.19 3.57 5.75; Cl6 -0.92 3.71 4.04; Cl7 1.52 5.13 5.83; Cl8 -1.06 3.66 7.38; H(l) 0.02 0.64 2.88; H(l) 1.64 4.42 2.77; H(l) -3.92 3.45 2.92"}, "notes": ["Si2Cl6* is bound differently on the clean face (Cl to 1 Mo (×3)), so the two faces' values are of unlike states."], "run_times": ["a search for a fragment's layers with the learned potential PET-MAD (162 atoms): 3,865 s on 16 vCPUs (AMD EPYC).", "anneals by molecular dynamics, and relaxations with a learned potential, and not DFT (108 atoms): 82 s on one shared H100.", "relaxations with a learned potential, and not DFT, 2 runs (108 to 116 atoms): 1 s each on one shared H100.", "rev-vdW-DF2 relaxation of a slab in our DFT code, 9 runs (108 to 116 atoms): 122 to 646 s each on 16 vCPUs (AMD EPYC, Intel Xeon).", "rev-vdW-DF2 single point on a slab in our DFT code, with a search for lower electronic states, 7 runs (108 to 116 atoms): 27 to 814 s each on 16 vCPUs (AMD EPYC, Intel Xeon).", "a search for a fragment's poses with the learned potential PET-MAD (80 atoms): 651 s on 16 vCPUs (AMD EPYC).", "a search for a fragment's poses among spectators with the learned potential PET-MAD (116 atoms): 1,076 s on 16 vCPUs (Intel Xeon).", "r²SCAN+rVV10 single point on a slab in our DFT code, with a search for lower electronic states, 4 runs (108 to 116 atoms): 167 to 356 s each on 16 vCPUs (AMD EPYC, Intel Xeon).", "optB88-vdW single point on a slab in our DFT code, with a search for lower electronic states, 4 runs (108 to 116 atoms): 64 to 145 s each on 16 vCPUs (AMD EPYC).", "RPBE single point on a slab in our DFT code, with a search for lower electronic states, 4 runs (108 to 116 atoms): 50 to 160 s each on 16 vCPUs (AMD EPYC, Intel Xeon).", "rev-vdW-DF2 force constants of an adsorbate by finite differences in our DFT code, 2 runs (116 atoms): 483 to 1,237 s each on 16 vCPUs (AMD EPYC, Intel Xeon).", "rev-vdW-DF2 relaxation with a molecule's height held in our DFT code, with the learned potential PET-MAD choosing the steps, 2 runs (116 atoms): 213 to 482 s each on 16 vCPUs (AMD EPYC, Intel Xeon)."]}